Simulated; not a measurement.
{"formula": "CmTeCl", "space_group": "P4/nmm", "property": "phonon spectrum", "method": {"name": "harmonic phonons by finite displacements in r²SCAN+rVV10", "program": "The DFT code for the forces and phonopy 4.13 for the interpolation, with our own scripts for the force constants and sums", "known_error": "In our tests of r²SCAN on magnetic insulators, mostly with a U, the highest optical frequency at Γ, without any longitudinal shift, was typically 1% from the measured one and at worst 35% (17 crystals), and the entropy, which lacks the spins' part, up to 22% too low (4)."}, "notes": ["The force constants are from frozen waves at 6 distinct wavevectors, on a superlattice that is at least 8 Å across.", "On a superlattice under 10 Å across the displacements may be off by 5% or more, since it has few of the long waves on which they rest.", "The sums over the modes are given whether or not the crystal survives to each temperature, and leave out anharmonicity, thermal expansion and the spins' part.", "An instability between the calculated wavevectors could be missed, as could a weak one to a uniform strain.", "The Debye temperature is that of a Debye spectrum with the same mean frequency, and can lie far from the usual one, which rests on the sound waves.", "The dispersion's lines are in the reciprocal axes of the conventional cell, and run from Γ up to the wave that doubles the primitive cell. A point with * is interpolated, which is least sure for the lowest branches, and can make a real mode imaginary. On a superlattice under 10 Å across, a low mode with * can be off by half or more, as one was in our test of HfVGe. Without the LO–TO splitting, its longitudinal modes may be too low at ζ = 0, and any interpolated point is less sure.", "The vibrations are calculated without spin–orbit coupling, which can shift them with such heavy atoms.", "We haven't tested the vibrations of any compound of Np, Pu, Am or Cm against measurement.", "The remaining notes are on the crystal's structure and ground state.", "Nearly all the compounds of Cm from which the hull is built are copies of like elements' compounds, so a missing competing phase is likelier than usual.", "The ground state's two gaps alone don't show whether spin–orbit coupling has inverted the bands.", "With spin–orbit coupling a gap in r²SCAN+rVV10 is usually too narrow, unless the bands are inverted, so it needn't be nearer the real one than the gap without.", "r²SCAN+rVV10 can choose the wrong magnetic order, or give one to a crystal that really has none."], "caution": "Some of these results are doubtful; see the notes after them.", "structure": {"origin_choice": 2, "cell": {"a": 4.412, "c": 8.107}, "sites": [["Cm", "2c", 0.25, 0.25, 0.2404], ["Te", "2c", 0.25, 0.25, 0.6361], ["Cl", "2a", 0.75, 0.25, 0]], "relaxed_in": "r²SCAN+rVV10", "starting_structure": "a calculated one, made by putting other elements into a structure from the Materials Project or the Crystallography Open Database, with its cell estimated from like compounds, by learned potentials and a fit to DFT's volumes"}, "values": {"has_imaginary_modes": false, "highest_frequency_cm-1": 281, "optical_frequencies_at_gamma_cm-1": [53, 53, 90, 90, 105, 109, 109, 116, 126, 136, 136, 153, 205, 264, 264], "frequencies_at_zone_boundary_cm-1": {"Z": [36, 36, 37, 37, 73, 73, 91, 91, 109, 109, 122, 135, 135, 143, 154, 240, 264, 264], "M": [58, 58, 63, 63, 81, 81, 89, 89, 94, 94, 120, 120, 122, 122, 174, 174, 281, 281], "X": [59, 59, 66, 66, 94, 94, 96, 96, 102, 102, 123, 123, 180, 180, 216, 216, 220, 220], "R": [60, 60, 60, 60, 92, 92, 95, 95, 103, 103, 128, 128, 180, 180, 216, 216, 218, 218], "A": [62, 62, 62, 62, 74, 74, 94, 94, 98, 98, 116, 116, 121, 121, 174, 174, 278, 278]}, "dispersion_cm-1": {"(ζ, 0, 0)": {"ζ = 0": [0, 0, 0, 53, 53, 90, 90, 105, 109, 109, 116, 126, 136, 136, 153, 205, 264, 264], "ζ = 1/8*": [17, 22, 33, 54, 62, 91, 92, 103, 108, 109, 117, 126, 144, 146, 155, 203, 261, 261], "ζ = 1/4*": [34, 40, 57, 61, 79, 91, 92, 98, 105, 107, 118, 125, 161, 164, 168, 197, 252, 253], "ζ = 3/8*": [51, 53, 59, 79, 85, 91, 93, 100, 100, 105, 121, 125, 170, 189, 191, 195, 237, 240], "ζ = 1/2": [59, 59, 66, 66, 94, 94, 96, 96, 102, 102, 123, 123, 180, 180, 216, 216, 220, 220]}, "(ζ, ζ, 0)": {"ζ = 0": [0, 0, 0, 53, 53, 90, 90, 105, 109, 109, 116, 126, 136, 136, 153, 205, 264, 264], "ζ = 1/8*": [24, 24, 47, 62, 62, 92, 92, 100, 104, 112, 117, 126, 135, 157, 167, 201, 248, 268], "ζ = 1/4*": [42, 44, 72, 76, 76, 85, 91, 95, 99, 116, 117, 126, 128, 164, 191, 203, 224, 276], "ζ = 3/8*": [52, 58, 66, 70, 80, 82, 88, 91, 110, 112, 117, 119, 125, 138, 171, 180, 266, 280], "ζ = 1/2": [58, 58, 63, 63, 81, 81, 89, 89, 94, 94, 120, 120, 122, 122, 174, 174, 281, 281]}, "(0, 0, ζ)": {"ζ = 0": [0, 0, 0, 53, 53, 90, 90, 105, 109, 109, 116, 126, 136, 136, 153, 205, 264, 264], "ζ = 1/8*": [10, 10, 22, 52, 52, 91, 91, 102, 109, 109, 120, 126, 136, 136, 153, 211, 264, 264], "ζ = 1/4*": [19, 19, 42, 48, 48, 91, 91, 95, 109, 109, 122, 132, 136, 136, 153, 224, 264, 264], "ζ = 3/8*": [28, 28, 43, 43, 59, 85, 91, 91, 109, 109, 122, 136, 136, 140, 153, 236, 264, 264], "ζ = 1/2": [36, 36, 37, 37, 73, 73, 91, 91, 109, 109, 122, 135, 135, 143, 154, 240, 264, 264]}}, "density_of_states": {"bin_width_cm-1": 20, "percent_of_modes": [0, 2, 13, 10, 21, 12, 12, 4, 7, 5, 3, 3, 3, 5, 0]}, "mean_frequency_cm-1": 124, "mean_frequency_by_element_cm-1": {"Cm": 75, "Te": 104, "Cl": 193}, "debye_temperature_of_the_mean_frequency_K": 238, "widest_gap_cm-1": 0, "zero_point_energy_meV_per_atom": 23.0, "vibrational_free_energy_meV_per_atom": {"50 K": 22, "100 K": 16, "200 K": -10, "298 K": -48, "600 K": -207, "1000 K": -478}, "vibrational_entropy_J_per_K_mol_atoms": {"50 K": 6.6, "100 K": 17.2, "200 K": 32.0, "298 K": 41.4, "600 K": 58.5, "1000 K": 71.2}, "isochoric_heat_capacity_J_per_K_mol_atoms": {"50 K": 11.4, "100 K": 19.0, "200 K": 23.1, "298 K": 24.1, "600 K": 24.7, "1000 K": 24.9}, "isochoric_specific_heat_at_298_K_J_per_g_K": 0.176, "mean_on_site_force_constant_N_per_m": {"Cm": 92, "Te": 86, "Cl": 84}, "rms_displacement_along_one_axis_at_298_K_Å": {"Cm": 0.088, "Te": 0.088, "Cl": 0.096}, "rms_displacement_along_one_axis_at_0_K_Å": {"Cm": 0.032, "Te": 0.037, "Cl": 0.053}, "rms_displacement_by_axis_at_298_K_Å": {"Cm": {"c": 0.088, "perpendicular to c": 0.088}, "Te": {"c": 0.083, "perpendicular to c": 0.09}, "Cl": {"c": 0.1, "perpendicular to c": 0.094}}}, "ground_state": {"method": "r²SCAN+rVV10", "program": "dft", "energy_above_hull_meV_per_atom": 0, "magnetic_order": "ferromagnetic"}, "notes_on_the_results": {"notes": ["No Born charges could be had, so the LO–TO splitting is left out near Γ, and the top of each band of modes may be too low. So may the highest frequency, and any gap between the bands may be too wide or not be real.", "The zone's boundary is listed only where a wave doubles the cell. The softest mode there has 61% of its kinetic energy on Cm and 39% on Te, and moves the atoms mostly perpendicular to c. Te moves furthest.", "The spectrum has no gap wider than 6 cm⁻¹.", "The forces are those of its calculated ferromagnetic order at 0 K.", "The remaining notes are on the crystal's structure and ground state.", "The gap depends on the magnetic order: on the k-points of the final runs in r²SCAN+rVV10, an order with opposed spins at +2.0 meV per Cm has a gap about 0.4 eV wider than the given order's.", "At its size, the gap in r²SCAN+rVV10 is typically 20 to 40% too narrow, by our tests, and can be under half the real one."]}, "run_times": {"this_property": ["r²SCAN+rVV10 single point (6 atoms, 512 k-points, spin-polarised): 1.9 min on 4 vCPUs (Intel Xeon).", "r²SCAN+rVV10 single point, 19 runs (spin-polarised): from 2.7 min (6 atoms, 512 k-points) to 9.4 min (12 atoms, 256 k-points) on 16 vCPUs, summing to 1.7 h.", "PBEsol+U single point, 5 runs (6 atoms, spin-polarised): from 3 s (36 k-points, light settings) to 28 s (576 k-points) on 4 vCPUs, summing to 45 s.", "PBEsol+U search for the lowest filling of the orbitals, 2 runs (6 atoms, 18 k-points, spin-polarised, light settings): 4 to 6 s each on 4 vCPUs (Intel Xeon).", "PBEsol+U relaxation, 2 runs (6 atoms, spin-polarised): 28 s (294 k-points, 2 steps) and 39 s (128 k-points, 5 steps) on 4 vCPUs (Intel Xeon).", "PBEsol+U single point with band energies, 2 runs (6 atoms, 576 k-points, spin-polarised): 26 s (bands at 152 k-points) and 30 s (bands at 458 k-points) on 16 vCPUs.", "PBEsol+U single point with band energies (6 atoms, 576 k-points, bands at 14 k-points, spin-polarised): 27 s on 4 vCPUs (Intel Xeon).", "phonopy, phonon spectrum and thermal properties from given force constants (6 atoms): 1 s on 4 vCPUs (AMD EPYC).", "phonopy, phonon density of states from given force constants (6 atoms): 1 s on 4 vCPUs (AMD EPYC).", "phonopy, phonon dispersion from given force constants (6 atoms): 1 s on 4 vCPUs (Intel Xeon).", "Together these used 28 vCPU-hours."]}}